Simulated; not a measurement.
{"formula": "TlIn2TiBr6", "space_group": "P-1", "property": "magnetic ground state among collinear orders", "method": {"name": "r²SCAN+U+rVV10 (U = 1.4 eV on Ti)", "program": "dft", "known_error": "On oxides and halides with a U in our tests, it told rightly whether a magnet has a net moment or is an antiferromagnet in 158 of 184, missed measured ordered moments by 0.3 μB on average, and gave an order to 10 of 11 that really have none. Its competing phases and elements may have used any of our builds. Put on one zero, their energies agreed within 0.13 meV per atom in nine of ten, but about one magnetic run in fifty ended in another state."}, "notes": ["The moments are spins alone, and a site's is that within a sphere whose radius is about 0.4 of its atom's shortest bond.", "The values with spin–orbit coupling rest on a further run, with no atom moved and the spins started along c. All the others leave it out.", "In our tests on five chlorides and bromides, the gap in r²SCAN with a U was up to 1.5 eV too narrow.", "A U can give moments to a compound with one d electron that really has none, as it does the metal SrVO₃, and VO₂, whose ions really pair.", "With a U, an order of the d orbitals can distort a crystal far more than it really does."], "caution": "Some of these results are doubtful; see the notes after them.", "values": {"magnetic_order": "ferromagnetic", "kind_of_order_is_decided_in_this_method": false, "net_moment_μB_per_formula_unit": 1.0, "magnetisation_T": 0.035, "site_moments_μB": {"Ti": 0.88}, "with_spin_orbit": {"sizes_of_spin_moments_μB": {"Ti": 0.88}, "net_spin_moment_μB_per_formula_unit": 1.0}, "without_it_on_the_same_k_points": {"sizes_of_spin_moments_μB": {"Ti": 0.88}, "net_spin_moment_μB_per_formula_unit": 1.0}, "list_of_orders": [{"order": "parallel spins", "energy_meV_per_magnetic_atom": 0}, {"order": "spins opposed in all of the Ti–Ti pairs at 7.25 Å and none at 7.30 Å", "energy_meV_per_magnetic_atom": 0.1}, {"order": "spins opposed in half of the Ti–Ti pairs at 7.25 Å and none at 7.30 Å", "energy_meV_per_magnetic_atom": 0.1}, {"order": "spins opposed in all of the Ti–Ti pairs at 7.25 Å and all at 7.30 Å", "energy_meV_per_magnetic_atom": 0.2}]}, "structure": {"cell": {"a": 7.24, "b": 7.254, "c": 7.302, "alpha": 70.35, "beta": 70.56, "gamma": 70.9}, "sites": [["Tl", "1a", 0, 0, 0], ["In", "2i", 0.2732, 0.2545, 0.2531], ["Ti", "1h", 0.5, 0.5, 0.5], ["Br", "2i", 0.1776, 0.3737, 0.6731], ["Br", "2i", 0.3249, 0.8251, 0.6296], ["Br", "2i", 0.3718, 0.679, 0.175]], "relaxed_in": "r²SCAN+U+rVV10 (U = 1.4 eV on Ti)", "starting_structure": "a calculated one from the Alexandria database"}, "ground_state": {"method": "r²SCAN+U+rVV10", "program": "dft", "energy_above_hull_meV_per_atom": 39}, "notes_on_the_results": {"notes": ["By their coarse meshes of k-points, the list's energies can be several meV off.", "The crystal's relaxation moved far from the starting structure.", "The crystal's relaxation began in space group R3 with 10 atoms in the primitive cell, and didn't keep that symmetry.", "The magnetic order is undecided, since the lowest states are too close to rank with confidence. One of them has opposed spins and no net moment, and the values are for another. The spins lie 7.2 Å or more apart and hardly couple, so they would be paramagnetic at all but the lowest temperatures.", "This is the lowest state found from 13 collinear starts. The list's distances and energies, per Ti, are from rougher runs with fewer k-points, on the structure relaxed from parallel spins. With the two compared states relaxed and with the full k-points, the best other state lies 0.1 meV per Ti higher. The gap depends on the order: in r²SCAN+U+rVV10 and on the same k-points, another state, with opposed spins and no net moment, has a gap that is 0.21 eV wider. In the rougher runs, an opposed order at +0.2 meV per Ti has a gap in r²SCAN+U+rVV10 that is 0.28 eV wider than parallel spins'. The list leaves out further states, from +0.2 up.", "The electrons with a U may settle in several states, and this is the lowest that a search found in this cell. The orbitals with a U have less symmetry than the starting structure, and the atoms were free to follow. A run that starts from free atoms' orbitals, with high parallel spins, ends instead in a metal. That lies 35 meV per atom above the lowest state that a search of the orbitals finds, with both on a starting guess that a learned potential had relaxed and DFT hadn't."]}}